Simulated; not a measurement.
{"formula": "Ca2RuIrGe2", "space_group": "Ibam", "property": "plasma frequency and Fermi velocity", "method": {"name": "r²SCAN", "program": "The DFT code and BoltzTraP2 26.3.1", "known_error": "In our tests on 28 metals, its plasma frequencies missed the measured ones by 13% in the median and were mostly too high, most of all in the magnets Fe and FeSn, at 1.7 and 2.6 times the measured."}, "notes": ["BoltzTraP2 interpolated the bands from 1024 irreducible k-points. The sums over the Fermi surface are at 300 K, without spin–orbit coupling. The plasma frequency is Drude's, unscreened. All electrons are taken to have one mean free path λ, which isn't calculated. Correlations that make electrons heavier are left out."], "structure": {"cell": {"a": 6.032, "b": 13.479, "c": 6.029}, "sites": [["Ca", "8j", 0.2462, 0.3407, 0], ["Ru", "4a", 0, 0, 0.25], ["Ir", "4b", 0.5, 0, 0.25], ["Ge", "8j", 0.2431, 0.0967, 0]], "relaxed_in": "r²SCAN", "starting_structure": "a calculated one from the Alexandria database"}, "values": {"plasma_frequency_eV": 2.66, "rms_fermi_velocity_1e5_m_per_s": 3.13, "resistivity_times_mean_free_path_1e-16_ohm_m2": 23.5, "lowest_plasma_frequency_eV": 1.74, "highest_plasma_frequency_eV": 3.04, "resistivity_times_mean_free_path_along_best_axis_1e-16_ohm_m2": 19.2, "resistivity_times_mean_free_path_along_worst_axis_1e-16_ohm_m2": 42.6}, "ground_state": {"method": "r²SCAN", "program": "dft", "energy_above_hull_meV_per_atom": 9, "magnetic_order": "none"}, "notes_on_the_results": {"notes": ["The plasma frequency is 3.04 eV along a, 2.98 along c and 1.74 along b, with a root mean square of 2.66. On their own k-mesh, these sums have 0.56 states per eV and atom at the Fermi level.", "The resistivity times λ is 19.2 × 10⁻¹⁶ Ω m² along a, 19.3 along c and 42.6 along b, with a harmonic mean of 23.5."]}, "run_times": {"this_property": ["r²SCAN single point with band energies, 7 runs (12 atoms, 200 k-points): from 10 s (bands at 59 k-points) to 45 s (bands at 1,024 k-points) on 16 vCPUs (AMD EPYC), summing to 3.3 min.", "BoltzTraP2, band interpolation and Boltzmann transport, 4 runs (12 atoms, 6 bands): from 2 s (59 irreducible k-points) to 6 s (1,024 irreducible k-points) on 4 vCPUs (Intel Xeon), summing to 12 s.", "Together these used 53 vCPU-minutes."]}}